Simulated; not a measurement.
{"formula": "MoS2", "space_group": "P6_3/mmc", "property": "shifts of the vibrations at Γ with pressure", "method": {"name": "harmonic modes at Γ, from force constants by displacements in r²SCAN+rVV10, in cells with 2% less and more volume, with the shape and atoms relaxed", "program": "The DFT code, with our own scripts for the modes and their slopes", "known_error": "In our tests on 14 insulators without moments, half of 62 measured slopes, all under 10 cm⁻¹ per GPa, were met within 0.4, and nine in ten within 1.1."}, "notes": ["A Grüneisen parameter is −d ln ν/d ln V, and a slope is that times the frequency over the bulk modulus, both at zero pressure and 0 K.", "Under 50 cm⁻¹ neither a Grüneisen parameter nor a slope counts as a value, since a small error in the forces can change them much.", "In our tests, two codes' Grüneisen parameters differed by up to 0.15 for lines above 170 cm⁻¹, and mostly by up to 0.4 for those from 90 to 150, and none under 90 was compared. For a line near 90 cm⁻¹ that pressure softens fast, they were −5.9 and −4.4.", "Polar modes are taken at their transverse frequencies."], "caution": "The crystal's structure or ground state is in some doubt; see the notes after the results.", "values": {"highest_mode_slope_cm-1_per_GPa": 3.8, "highest_mode_gruneisen_parameter": 0.28, "least_gruneisen_parameter_of_modes_from_50_cm-1": 0.13, "modes": [{"frequency_cm-1": 25, "symmetry": "E2g", "allowed_in": "Raman", "gruneisen_parameter": null, "slope_cm-1_per_GPa": null, "kinetic_energy_and_motion": "Mo 60%, S 40%"}, {"frequency_cm-1": 48, "symmetry": "B1g", "allowed_in": "neither Raman nor infrared", "gruneisen_parameter": null, "slope_cm-1_per_GPa": null, "kinetic_energy_and_motion": "Mo 61%, S 39%"}, {"frequency_cm-1": 284, "symmetry": "E2u", "allowed_in": "neither Raman nor infrared", "gruneisen_parameter": 0.16, "slope_cm-1_per_GPa": 1.3, "kinetic_energy_and_motion": "S 100%"}, {"frequency_cm-1": 286, "symmetry": "E1g", "allowed_in": "Raman", "gruneisen_parameter": 0.27, "slope_cm-1_per_GPa": 2.2, "kinetic_energy_and_motion": "S 100%"}, {"frequency_cm-1": 384, "symmetry": "E1u", "allowed_in": "infrared", "gruneisen_parameter": 0.17, "slope_cm-1_per_GPa": 1.8, "kinetic_energy_and_motion": "S 60%, Mo 40%; stretches Mo–S"}, {"frequency_cm-1": 385, "symmetry": "E2g", "allowed_in": "Raman", "gruneisen_parameter": 0.21, "slope_cm-1_per_GPa": 2.3, "kinetic_energy_and_motion": "S 60%, Mo 40%; stretches Mo–S"}, {"frequency_cm-1": 410, "symmetry": "B2u", "allowed_in": "neither Raman nor infrared", "gruneisen_parameter": 0.13, "slope_cm-1_per_GPa": 1.6, "kinetic_energy_and_motion": "S 100%"}, {"frequency_cm-1": 416, "symmetry": "A1g", "allowed_in": "Raman", "gruneisen_parameter": 0.36, "slope_cm-1_per_GPa": 4.3, "kinetic_energy_and_motion": "S 100%"}, {"frequency_cm-1": 470, "symmetry": "A2u", "allowed_in": "infrared", "gruneisen_parameter": 0.14, "slope_cm-1_per_GPa": 1.9, "kinetic_energy_and_motion": "S 60%, Mo 40%; stretches Mo–S"}, {"frequency_cm-1": 475, "symmetry": "B1g", "allowed_in": "neither Raman nor infrared", "gruneisen_parameter": 0.28, "slope_cm-1_per_GPa": 3.8, "kinetic_energy_and_motion": "S 61%, Mo 39%; stretches Mo–S"}], "bulk_modulus_GPa": 35, "percent_change_of_axes_for_1_percent_of_volume": {"a": 0.07, "c": 0.85}}, "measured": ["Measured: bulk modulus 53.4 GPa.", "Measured: bulk modulus 53.4 GPa (powder, energy-dispersive synchrotron XRD in a diamond anvil cell)."], "structure": {"cell": {"a": 3.176, "c": 12.514}, "sites": [["Mo", "2b", 0, 0, 0.25], ["S", "4f", "1/3", "2/3", 0.1258]], "relaxed_in": "r²SCAN+rVV10", "starting_structure": "a calculated one from the Materials Project"}, "ground_state": {"method": "r²SCAN+rVV10", "program": "dft", "energy_above_hull_meV_per_atom": 5, "magnetic_order": "none"}, "notes_on_the_results": {"notes": ["A separate calculation of its harmonic spectrum, by frozen waves, found no imaginary mode at its own wavevectors.", "The remaining notes are on the crystal's structure and ground state.", "The crystal lies 5 meV per atom above another structure of this formula, a measured one (COD 1531960) in space group P6_3/mmc too but with its atoms arranged differently.", "At its size, the gap in r²SCAN+rVV10 is typically 20 to 40% too narrow, by our tests, and can be under half the real one."]}, "run_times": {"this_property": ["r²SCAN+rVV10 relaxation in a fixed cell, 5 runs (6 atoms, 432 k-points): from 6 s (1 step) to 9 s (2 steps) on 4 vCPUs (AMD EPYC), summing to 36 s.", "r²SCAN+rVV10 finite-difference Γ-point phonons with their ground state, 3 runs (6 atoms, 243 k-points): 14 to 18 s each on 16 vCPUs (AMD EPYC), summing to 49 s.", "Together these used 15 vCPU-minutes."]}}